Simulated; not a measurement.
{"formula": "CsLi2Cl3", "space_group": "Pbcn", "property": "Bader charges", "method": {"name": "r²SCAN+rVV10, with Bader's analysis of the density", "program": "our DFT code", "known_error": "In our tests on over 100 crystals, our DFT code's and VASP's mean charges of an element differed by 0.01 e in the median, and by about 0.3 e at most, in perchlorates, where our DFT code's match a calculation with all the electrons."}, "notes": ["A Bader charge is not an oxidation state: in a salt it's usually smaller, and in an alloy it also counts how the atoms share the space.", "Our own script averages the atoms' charges, and gives any maximum of the density on a bond between two like atoms of a non-metal or metalloid to those atoms.", "The remaining notes are on the crystal's structure and ground state.", "The gap of a halide in r²SCAN+rVV10 is typically 25 to 35% too narrow, by our tests."], "structure": {"cell": {"a": 12.282, "b": 7.302, "c": 6.75}, "sites": [["Cs", "4c", 0, 0.1893, 0.25], ["Li", "8d", 0.1864, 0.3526, 0.7378], ["Cl", "4c", 0, 0.6786, 0.25], ["Cl", "8d", 0.2436, 0.0992, 0.5557]], "relaxed_in": "r²SCAN+rVV10", "starting_structure": "a calculated one from the Materials Project"}, "values": {"mean_charges_e": {"Cs": 0.87, "Li": 0.9, "Cl": -0.89}, "mean_basin_volumes_Å3": {"Cs": 38.1, "Li": 3.5, "Cl": 35.4}}, "ground_state": {"method": "r²SCAN+rVV10", "program": "our DFT code", "energy_above_hull_meV_per_atom": 1, "magnetic_order": "none"}, "run_times": {"this_property": ["Our DFT code, r²SCAN+rVV10 single point with Bader charges (24 atoms, 64 k-points): 12 s on 16 vCPUs (AMD EPYC)."]}}